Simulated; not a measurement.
{"step": "Ge–H → bare Ge + H in a nearby bond, in a cell of charge +1", "site": "a dangling bond on Ge, backed by two Ge and one O", "place": "0.9 Å into the Ge from interface 1, the upper (001) face of Ge under Al₂O₃", "stack": "Al₂O₃ on Ge(001)", "series": ["H that leaves one passivated site, to end in a nearby bond (at H102, a dangling bond on Ge, backed by two Ge and one O) in a stack of Al₂O₃ on Ge(001), by the charge", "the step X–H → bare X + H in a nearby bond, in a cell of charge +1 (X is the site's own atom), at the dangling bonds in a stack of Al₂O₃ on Ge(001)"], "model": "The clean cell has 242 atoms and is 11.4 × 11.4 Å in the plane. It repeats 17 Å of Ge and 13 Å of amorphous Al₂O₃, with no vacuum. The cell is a periodic stack of 17 Å of Ge(001), at its own r²SCAN lattice in the plane, and 13 Å of amorphous Al₂O₃, of about 3.1 g/cm³. The channel's two faces have 25 Ge–O and 4 Ge–H bonds, and 2 Ge–Ge between their own atoms. The film has just enough oxygen to close every shell. The learned potentials NEP89 and PET-MAD melted the film and cooled it over about 140 ps, with restraints that kept the faces' chosen bonds, the layers and a small dipole, and kept it from crystallising. It was chosen from several such quenches for a clean gap and a weak field in the channel, in r²SCAN. r²SCAN made and undid 12 defects in it, to let it settle, and relaxed its atoms and its period. A real interface has many local structures, and this is only one model. ", "method": "Plane-wave PAW DFT in our DFT code, with waves that fade out about a cutoff of 510 eV and end at 561, the one k-point (¼, ¼, ¼) and 0.01 eV of Gaussian smearing. A model of springs sketched routes for this step, with its possible partners and the sides from which they meet. A learned potential followed those, and proposed 4 routes. The meta-GGA r²SCAN took a single point at each one's top, and relaxed the ends of each, with all atoms free in a fixed lattice. It ran a climbing-image nudged elastic band of five inner images on 3 of them, and the one with about the lowest top is given, with a preference for the named bonds and for low ends. The values in the screened hybrid HSE06 and the double range-separated hybrid HISS are single points on r²SCAN's structures. A charge's periodic images are removed by this study's own solution of Komsa and Pasquarello's model for layered dielectrics. A band edge is the bulk's in the same functional, lined up by the potential in its layer. Every functional's start, top and end were solved with a search for lower electronic states. This is one step at one site of one model, and another mechanism can be lower. The energies have no vibrations, tunnelling or temperature.", "known_errors": "Against 10 measured activation energies of H₂'s reaction with dangling bonds and of the H's loss, with zero-point terms, HSE06 was 0.35 eV off on average (16% of their size). That missed our marks, but beat predicting no change between like cases. The others' mean misses were: HISS 0.36 eV (17%), r²SCAN 0.39 eV (18%). At the Si and Ge of a channel, its barriers counted from H₂ in the gas were on average 0.33 eV too low (21%), and its energies to free an H atom 0.48 eV too high (18%). Some of the measured barriers count from H₂ dissolved in the oxide, which could move that first error by 0.1 eV (6%) either way. Those are all in Si, SiGe, SiC or SiO₂, and no other material's, passivant's or step's energy was checked. This stack's HSE06 barrier for holes from Ge into amorphous Al₂O₃, as a mean over its interfaces, is 0.90 eV (28%) under one laboratory's measurement. In 162 cases drawn at random, a wider search from another seed found a top over 0.1 eV lower in r²SCAN for 11, by up to 1.05 eV (65% of its barrier). In 124 cases, VASP's r²SCAN barrier on the same structures differed by 0.01 eV on average (0.9%).", "notes": ["In r²SCAN H243 ends on Ge88 alone, and not midway in a bond.", "In r²SCAN the program warned that an end may lie above its minimum, which would make the barrier from it too low.", "The hybrids' values are single points on r²SCAN's path.", "In HSE06, HISS and r²SCAN the start has a hole in the stack's own bands, or on atoms further from the site. Its energy then may depend on this thin cell, so no barrier or reaction energy uses it.", "In HSE06, HISS and r²SCAN the top has a hole in the stack's own bands, or on atoms further from the site. Its energy then may depend on this thin cell, so no barrier or reaction energy uses it."], "conventions": "The reaction energy is the end's less the start's. Each is this route's own local minimum, with the reactants or the products side by side, and their lowest form can lie well under it. Atoms keep their numbers in the clean stack, but for added ones and the site's own H, which follow those, and z runs across the layers. Each near atom is given in one periodic image, so a bond may cross the cell's edge. An IAO charge is an atom's charge in our DFT code's intrinsic atomic orbitals. This thin cell's gap is wider than the bulk's, so it can hold a carrier on atoms that it would leave in a thick layer.", "bonds_in_r²SCAN": {"broken": ["Ge88–Ge96", "Ge91–H243", "Al160–O234"], "formed": ["Ge88–H243", "Ge96–O234"]}, "eV over the neutral passivated site alone and a hole at the valence edge of Ge": {"end": {"HSE06": 0.69, "HISS": 0.53, "r²SCAN": 0.87}}, "paths": {"r²SCAN": {"distance_along_it_angstrom": [0.0, 1.14, 2.27, 3.46, 4.38, 5.44, 6.13], "uncorrected_energy_eV": [0.0, 1.21, 1.43, 2.0, 1.31, 0.64, 0.64], "lengths_angstrom": {"Ge88–Ge96": [2.47, 2.51, 2.45, 2.65, 3.19, 3.77, 3.77], "Ge88–H243": [3.25, 2.27, 1.63, 1.57, 1.66, 1.54, 1.53], "Ge91–H243": [1.54, 1.52, 1.71, 2.19, 2.95, 3.17, 3.17], "Ge96–O234": [3.06, 3.11, 3.0, 2.99, 2.76, 1.9, 1.86], "Ge96–H243": [4.31, 3.21, 3.11, 2.22, 1.73, 2.32, 2.41], "Al160–O234": [2.06, 2.06, 2.06, 2.07, 2.14, 2.65, 2.85]}}}, "hydrogen's_vibrations_in_r²SCAN": {"moving_atoms_with_all_others_held": ["H243"], "harmonic_modes_per_cm": {"start": [606, 725, 2070], "top": ["515i", 532, 1846], "end": [494, 612, 2111]}, "zero_point_energy_to_add_eV": {"barrier": {"H": -0.063, "D": -0.045}, "reverse_barrier": {"H": -0.052, "D": -0.037}, "reaction_energy": {"H": -0.011, "D": -0.008}}}, "electrons_in_HSE06": {"gap of Ge, eV": 0.67, "start": {"iao_charges": {"H243": -0.04, "Ge91": 0.48, "Ge88": -0.08, "Ge96": 0.94}, "hirshfeld_spins": {"Ge86": 0.1, "Ge83": 0.04, "Ge89": 0.04, "Ge85": 0.03}}, "top": {"iao_charges": {"H243": 0.06, "Ge91": 0.31, "Ge88": -0.07, "Ge96": 0.99}, "hirshfeld_spins": {"Ge86": 0.07, "Ge83": 0.04, "Ge89": 0.04, "Ge85": 0.03}}, "end": {"iao_charges": {"H243": -0.05, "Ge91": 0.41, "Ge88": 0.08, "Ge96": 1.17}, "hirshfeld_spins": {"Ge91": 0.49, "Ge81": 0.08, "Ge88": 0.07}, "localised orbitals over the valence edge of Ge": [{"eV": 0.33, "spin": "down", "filling": 0.0, "largest_shares": {"Ge91": 0.39, "Ge81": 0.08, "Ge88": 0.07}}]}}, "ends_in_r²SCAN": {"start": [{"atom": "H243", "bonds_angstrom": {"Ge91": 1.538}}, {"atom": "Ge91", "bonds_angstrom": {"H243": 1.538, "O99": 1.883, "Ge81": 2.412, "Ge88": 2.412}, "bond_angles_degrees": [98.9, 104.6, 108.7, 109.6, 111.0, 121.6]}, {"atom": "Ge88", "bonds_angstrom": {"Ge91": 2.412, "Ge75": 2.437, "Ge80": 2.456, "Ge96": 2.471}, "bond_angles_degrees": [103.7, 104.8, 104.9, 112.3, 112.8, 118.4]}, {"atom": "Ge96", "bonds_angstrom": {"O107": 1.722, "O98": 1.839, "Ge87": 2.403, "Ge88": 2.471}, "bond_angles_degrees": [101.8, 106.3, 108.1, 109.2, 111.5, 120.0]}], "end": [{"atom": "H243", "bonds_angstrom": {"Ge88": 1.526}}, {"atom": "Ge91", "bonds_angstrom": {"O99": 1.904, "Ge88": 2.41, "Ge81": 2.414}, "bond_angles_degrees": [102.7, 107.8, 115.8]}, {"atom": "Ge88", "bonds_angstrom": {"H243": 1.526, "Ge91": 2.41, "Ge75": 2.427, "Ge80": 2.442}, "bond_angles_degrees": [103.1, 105.1, 106.3, 108.8, 116.4, 116.5]}, {"atom": "Ge96", "bonds_angstrom": {"O107": 1.728, "O98": 1.822, "O234": 1.862, "Ge87": 2.364}, "bond_angles_degrees": [85.5, 99.3, 111.6, 112.0, 118.9, 124.4]}]}, "near_atoms_in_r²SCAN_angstrom": {"start": {"H243": [0.82, -2.1, 0.84], "Ge88": [-0.01, 0.02, -1.47], "Ge91": [1.55, -1.41, -0.33], "Ge96": [-1.65, 1.29, -0.13], "O99": [2.63, -0.23, 0.67], "O98": [-2.74, -0.05, 0.51], "O107": [-1.11, 2.22, 1.22], "Al133": [2.13, -0.53, 2.44], "O182": [0.53, -1.08, 3.17], "Ge75": [1.41, 1.47, -2.81], "Ge80": [-1.38, -1.5, -2.84], "O130": [-2.08, 0.29, 3.23], "Al160": [-1.86, 2.08, 2.83], "Ge92": [3.9, 1.07, 0.01], "Ge95": [-3.94, -1.23, -0.17], "Ge81": [2.95, -2.97, -1.52], "Al156": [-3.62, 0.06, 2.4], "Ge87": [-2.85, 2.8, -1.56], "O198": [2.82, -2.2, 2.65], "O234": [-3.75, 1.86, 2.02], "Al161": [0.98, -2.71, 3.88], "O223": [1.19, -4.23, 2.82], "Al237": [2.97, -4.14, 2.42], "Ge93": [-3.77, 4.53, -0.17], "H104": [-4.28, 4.24, 1.23], "Al169": [-5.44, 1.89, 2.53]}, "top, those over 0.1 Å from the start": {"H243": [0.0, 0.0, 0.0], "Ge88": [0.03, -0.01, -1.57], "Ge91": [1.39, -1.68, 0.03], "Ge96": [-1.75, 1.36, -0.16], "Ge87": [-2.9, 2.86, -1.63]}, "end, those over 0.1 Å from the start": {"H243": [-0.59, 0.92, -0.58], "Ge88": [0.07, -0.02, -1.59], "Ge91": [1.47, -1.46, -0.26], "Ge96": [-2.66, 1.72, 0.35], "O98": [-2.63, -0.1, 0.48], "O107": [-1.44, 2.45, 1.33], "Ge75": [1.48, 1.46, -2.89], "O130": [-2.11, 0.4, 3.24], "Al160": [-1.61, 2.14, 3.03], "Ge87": [-3.02, 2.91, -1.66], "O234": [-4.04, 1.64, 1.61], "Ge93": [-3.85, 4.7, -0.26], "H104": [-4.31, 4.23, 1.11], "Al169": [-5.59, 1.86, 2.48]}}, "other_routes_in_r²SCAN": ["Its top lies 0.17 eV over the given one's.", "Its top lies 0.09 eV over the given one's."], "run_times": ["r²SCAN relaxation in our DFT code (242 atoms): 102 s on 16 vCPUs (AMD EPYC).", "r²SCAN single point with a search for lower states in our DFT code, 4 runs (242 atoms): 150 to 522 s each on 16 vCPUs (AMD EPYC, Intel Xeon).", "sketches of the reaction's routes from a model of springs: 3 s on 2 vCPUs (AMD EPYC).", "searches for saddles and their ends with a learned potential, and not DFT (242 atoms): 39 s on one shared H100.", "r²SCAN single point in our DFT code, 4 runs (242 atoms): 145 to 229 s each on 16 vCPUs (AMD EPYC, Intel Xeon, Intel Xeon 6975P-C).", "r²SCAN relaxation of a reaction's end in our DFT code, 8 runs (242 atoms): 322 to 1,135 s each on 16 vCPUs (AMD EPYC, Intel Xeon).", "r²SCAN elastic band in our DFT code, 3 runs (242 atoms): 1,620 to 2,445 s each on 32 vCPUs (AMD EPYC 9755, Intel Xeon).", "HSE06 single point with a search for lower states in our DFT code, 3 runs (242 atoms): 813 to 1,581 s each on 32 vCPUs (AMD EPYC, Intel Xeon).", "HSE06 single point with a search for lower states in our DFT code (242 atoms): 47 s on one H100.", "HISS single point with a search for lower states in our DFT code, 3 runs (242 atoms): 1,954 to 2,829 s each on 32 vCPUs (Intel Xeon).", "HISS single point with a search for lower states in our DFT code (242 atoms): 59 s on one H100.", "r²SCAN displacements of hydrogen in our DFT code, 3 runs (242 atoms): 632 to 2,209 s each on 16 vCPUs (AMD EPYC, Intel Xeon)."]}